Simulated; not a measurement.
{"material": "amorphous Al₅₀Si₅₀ oxynitride with 38% N", "family": "silicate glasses and oxynitrides", "design": {"base": "Al", "second": "Si", "second_percent": 50, "third": null, "third_percent": 0, "fourth": null, "fourth_percent": 0, "nitrogen": 38}, "nominal_atomic_percent": {"Al": 20.24, "N": 22.62, "O": 36.9, "Si": 20.24}, "method": "The learned potential PET-MAD-S 1.6 cooled 6 melts of about 100 atoms (starting temperature 3800 to 4200 K) at 83 to 92 K/ps, with its pressure corrected to DFT's, to 45% of their starting temperature, and then to 300 K in a few ps. r²SCAN+rVV10 then relaxed each glass's atoms and volume at 0 K. Springs kept the hot anions from pairing. So fast a quench leaves more disorder than a real glass has, and the composition may really crystallise or unmix. VASP then calculated the cells in r²SCAN+rVV10 at one k-point, without spin. A cell counts as relaxed if no force is over 0.15 eV/Å. A learned potential proposes how the ions follow a strain or a field, and directions in which it slides are pinned. That can leave one cell's modulus a fifth too high. The moduli are Voigt's averages, an upper bound. Neighbours are counted within 1.32 times the cation's usual distance to its three nearest anions, and their means are over the cations. The mean bond length averages each kind of bond's median. The formation energy is from the elements' crystals and molecules, whose runs had their own cutoff and k-meshes, with no correction. The electrons' responses are plain r²SCAN's. The spectrum is of independent electrons on a finer mesh, with the empty bands raised by HSE06's shift. Tauc's line is fitted where α is 30,000 to 200,000 per cm, and no gap is given where it ends well below the cells' lowest transitions. The index is at 633 nm, from ε∞ in a finite field, with that spectrum's dispersion.", "check_against_measurements": {"summary": "Against measurements on dense films and bulk glasses of oxides and oxynitrides, this method's mean error, and its root-mean-square error in a change, were: density 1% low and 5% (45 cases); Young's modulus 18% low and 21% (29 cases); index 1% high and 3% (34 cases); dielectric constant κ 3% low and 37% (76 cases); Tauc gap 13% low and 23% (31 cases, and 1 with no value). Over amorphous materials of all sorts, they were 1% high and 2% for 50 bond lengths, and 1% high and 13% for 53 coordination numbers. No formation energy or thermal conductivity was compared.", "properties": {"density": {"bar": "met", "least_change_taken_as_resolved": "12%"}, "Young's modulus": {"bar": "missed, with an error in a change of 21% (23% among films), against a bar of 11% and 64% for predicting no change", "least_change_taken_as_resolved": "26%"}, "refractive index": {"bar": "missed, with an error in a change of 4.1% among films, against a bar of 3.5% and 19% for predicting no change", "least_change_taken_as_resolved": "7%"}, "dielectric constant κ": {"bar": "missed, with an error in a change of 37% (45% among films), against a bar of 15% and 90% for predicting no change", "least_change_taken_as_resolved": "57%"}, "Tauc gap": {"bar": "missed, with an error in a change of 23%, against a bar of 9% and 39% for predicting no change", "least_change_taken_as_resolved": "26%"}, "mean bond length": {"bar": "missed, with an error in a change of 2.7% among films, against a bar of 2% and 22% for predicting no change", "least_change_taken_as_resolved": "4%"}, "mean coordination number": {"bar": "missed, with an error in a change of 13% (15% among films), against a bar of 10% and 69% for predicting no change", "least_change_taken_as_resolved": "17%"}}}, "density_g_per_cm3": {"mean": 2.921, "standard_error": 0.036, "cells": 6}, "youngs_modulus_gpa": {"mean": 167.132, "standard_error": 6.474, "cells": 6}, "refractive_index": {"mean": 1.776, "standard_error": 0.013, "cells": 4}, "static_dielectric_constant": {"mean": 7.491, "standard_error": 0.197, "cells": 4}, "tauc_gap_ev": {"mean": 5.01, "standard_error": 0.144, "cells": 4}, "mean_coordination": {"mean": 4.087, "standard_error": 0.024, "cells": 6}, "mean_bond_length_angstrom": {"mean": 1.754, "standard_error": 0.003, "cells": 6}, "formation_energy_ev_per_atom": {"mean": -2.294, "standard_error": 0.005, "cells": 6}, "reuss_lower_bound_on_youngs_modulus_gpa": 160.097, "neighbours": {"Al": {"N": {"number": 1.455, "median_distance_angstrom": 1.86}, "O": {"number": 2.736, "median_distance_angstrom": 1.806}}, "N": {"Al": {"number": 1.304, "median_distance_angstrom": 1.86}, "Si": {"number": 1.837, "median_distance_angstrom": 1.715}}, "O": {"Al": {"number": 1.498, "median_distance_angstrom": 1.806}, "Si": {"number": 1.059, "median_distance_angstrom": 1.644}}, "Si": {"N": {"number": 2.05, "median_distance_angstrom": 1.715}, "O": {"number": 1.934, "median_distance_angstrom": 1.644}}}, "spectrum": {"note": "Near and below the gap it includes the defect states that so fast a quench leaves.", "photon_energy_ev": [4.0, 4.5, 5.0, 5.5, 6.0, 6.5, 7.0, 7.5, 8.0], "epsilon_2": [0.0, 0.02, 0.058, 0.112, 0.25, 0.442, 0.717, 1.135, 1.605]}, "notes_on_the_results": {"remarks": ["HSE06's highest filled and lowest empty levels at Γ, which may be a defect's, lie 4.52, 4.14, 4.19, 4.38 eV apart in the cells. It puts the six levels on each side of the gap 0.95 eV further apart, on average, than r²SCAN does.", "Tauc's line is fitted to the cells' mean r²SCAN spectrum of independent electrons, raised by that much, where α is 30,000 to 200,000 cm⁻¹. α first reaches 10,000 cm⁻¹ at 5.30 eV and 100,000 cm⁻¹ at 6.80 eV.", "The cells' own indices are 1.741, 1.805, 1.771, 1.784, and those cells' mean density is 2.911 g/cm³."]}, "run_times": ["melt and quench on the learned potential PET-MAD-S 1.6 (with VASP's single points, to correct its pressure), 6 runs (99 to 101 atoms): 5,955 to 6,715 s each on 4 vCPUs (AMD EPYC).", "r²SCAN+rVV10 relaxation in VASP, 6 runs (99 to 101 atoms): 149 to 371 s each on 16 vCPUs (AMD EPYC, Intel Xeon).", "r²SCAN response to a field in VASP, 4 runs (99 to 101 atoms): 390 to 828 s each on 16 vCPUs (AMD EPYC, Intel Xeon).", "r²SCAN+rVV10 force constants in VASP, 4 runs (99 to 101 atoms): 306 to 423 s each on 16 vCPUs (AMD EPYC, Intel Xeon).", "r²SCAN+rVV10 elastic constants in VASP, 6 runs (99 to 101 atoms): 430 to 1,386 s each on 16 vCPUs (AMD EPYC, Intel Xeon).", "HSE06 levels in VASP, 4 runs (99 to 101 atoms): 88 to 123 s each on 16 vCPUs (AMD EPYC).", "r²SCAN optical spectrum in VASP, 4 runs (99 to 101 atoms): 308 to 731 s each on 16 vCPUs (AMD EPYC, Intel Xeon)."]}